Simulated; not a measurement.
{"formula": "Cs2Cu2GeBr6", "space_group": "C2/m", "property": "spin–orbit splittings at the band edges", "method": {"name": "r²SCAN with spin–orbit coupling", "program": "dft", "known_error": "In our tests on 11 semiconductors with no atom heavier than tellurium, r²SCAN's split-off energies were typically 5% under the measured ones (in Carrier and Wei, arXiv:cond-mat/0403409), while its gaps are usually too narrow, and its spin splittings have had only one test against measurement (Sakano et al., arXiv:1205.3005)."}, "notes": ["The bands, and so the gap, were made self-consistent with spin–orbit coupling, with no atom moved.", "The crystal has an inversion, which with time reversal keeps every level twofold, so no band's spins are split.", "Coordinates of k are in the reciprocal axes of the conventional cell.", "The remaining notes are on the crystal's structure and ground state.", "r²SCAN binds monovalent Cu in halides too weakly against divalent Cu and the metal, by 0.3 to 0.5 eV for each Cu atom in our tests against measurement. So it makes the real CuCl, CuBr and CuI unstable, and halides with less Cu too stable.", "r²SCAN+rVV10 puts Cu's and Ag's filled d levels too high, so such a compound's gap is typically 1 to 2 eV too narrow, and can close."], "values": {"r²SCAN_gap_without_the_coupling_eV": 1.15, "r²SCAN_gap_with_the_coupling_eV": 1.14, "valence_top_at": "near k = (0, 0.5, 0.5)", "conduction_bottom_at": "zone-boundary point k = (0, 0, 0.5)", "valence_spin_splitting_meV": 0, "valence_spin_splitting_coefficient_α_eV_Å": 0, "conduction_spin_splitting_meV": 0, "conduction_spin_splitting_coefficient_α_eV_Å": 0}, "structure": {"cell": {"a": 13.543, "b": 7.789, "c": 7.824, "beta": 122.99}, "sites": [["Cs", "4i", 0.2429, 0, 0.7344], ["Cu", "4i", 0.4394, 0, 0.3052], ["Ge", "2a", 0, 0, 0], ["Br", "4i", 0.2446, 0, 0.2272], ["Br", "8j", 0.0203, 0.2432, 0.2766]], "relaxed_in": "r²SCAN+rVV10", "starting_structure": "a calculated one from the Alexandria database"}, "ground_state": {"method": "r²SCAN+rVV10", "program": "dft", "energy_above_hull_meV_per_atom": 45, "magnetic_order": "none"}, "notes_on_the_results": {"notes": ["Without the coupling, neither edge is a threefold level that lies clear of the other bands, so no split-off energy is given."]}, "run_times": {"this_property": ["r²SCAN single point, 2 runs (11 atoms): 10 s (3×3×3 k-mesh) and 24 s (120 k-points) on 4 vCPUs (Intel Xeon).", "r²SCAN single point with band energies (11 atoms, 3×3×3 k-mesh, bands at 82 k-points): 13 s on 16 vCPUs (Intel Xeon).", "r²SCAN single point with band energies (11 atoms, 3×3×3 k-mesh, bands at 15 k-points): 14 s on 4 vCPUs (Intel Xeon).", "r²SCAN+SOC single point with band energies (11 atoms, 3×3×3 k-mesh, with a search for the band edges over many further k-points): 9 s on 16 vCPUs (AMD EPYC).", "Together these used 9.1 vCPU-minutes."]}}